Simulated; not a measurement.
{"step": "CH2CH* → CH2* + CH*", "face": "Ru(10-15)", "about": "Part of a network of reactions for the thermal atomic layer deposition of Ru on itself. The slab was cut from the crystal at rev-vdW-DF2's lattice (a = 2.711, c = 4.276 Å), and is 7.2 Å thick, with its lowest 50% of atoms held. It has narrow (0001) terraces, between steps of both close-packed sorts. In rev-vdW-DF2's tests of this slab with Cl, CO and an adatom, a finer k-mesh than the energies' moved an energy of adsorption by up to 0.01 eV (0.6%), a wider cell (where the site was the same) by 0.01 eV (0.6%), and more held layers by 0.13 eV (7.0%), where the percentages are of those energies' mean size.", "method": "Plane-wave PAW DFT in our DFT code. rev-vdW-DF2 made the structures and vibrations, from starts that learned potentials proposed, and r²SCAN+rVV10, optB88-vdW and RPBE are single points on those structures. optB88-vdW is close kin to rev-vdW-DF2, so their agreement shows little, and RPBE has no dispersion, so it binds large fragments too weakly. A star marks what is adsorbed. Each fragment is alone in its cell on a clean face, where a film that grows is crowded and rough. Energies are electronic, with no zero-point energy unless they say so. The slab is Ru80, with its lowest 40 atoms held, in a cell of 1.35 nm² by 22.5 Å, with a dipole correction. Its k-mesh is 2×2 shifted for structures and 3×3 for energies, which are extrapolated from a Gaussian smearing of 0.2 eV. Each energy had a search for lower electronic states. rev-vdW-DF2's also tested for a magnet, and the other methods have spin only where it found one. Wavenumbers are with the slab held still, so by the reduced mass the stretch of a bond to one of its atoms is too low, by up to about half where that atom is much the lighter. Reactants and products are each at their lowest found, and apart, from runs that aren't among those timed here. Atoms count as bonded within 1.22 times the sum of their covalent radii plus 0.1 Å, and hollows of different stacking aren't told apart.", "search": "The learned potential PET-MAD began 18 scans and 40 guesses with the bonds half made, and refined the lowest, which it also tried at 24 other places. Another learned potential climbed from 32 copies of the lowest tops. DFT tried 3 of the lowest paths, and a lower one may exist. Moves between sites and conformers are taken to be faster than the step. One calculator jumped between all these structures, which is the likely cause of any warning on its trajectory's energy.", "known_errors": ["Against 15 barriers of small molecules on Ru, Rh, Ir and NiAl, derived from measurements (three are those of functionals that match molecular beams, one of them RPBE), the mean absolute error was 0.41 eV (46% of the mean size) in rev-vdW-DF2, 0.50 (55%) in r²SCAN+rVV10, 0.35 (39%) in optB88-vdW and 0.16 (18%) in RPBE. On average rev-vdW-DF2 put the 7 from the gas 0.56 eV (77%) too low, the 5 splittings on the surface 0.29 eV (31%) too low and the 3 recombinations 0.28 eV (22%) too high. In rev-vdW-DF2, 29 differences between them of over 0.2 eV (0.87 on average) were 58% off, and 86% had the right sign. So rev-vdW-DF2 missed our pass mark (0.2 eV and 25%, with differences under 50% off and 85% right in sign). RPBE met it. Trends between faces are barely tested. No measured case had a halogen, a precursor or a large ligand, or was on Mo or a silicide.", "A random 162 steps were searched again on PET-MAD alone, about three times as hard and from another seed. In rev-vdW-DF2 its top was over 0.1 eV lower (about 14% of a typical barrier) in 24, and that much higher in 11. Only 10 of the lower ones were converged saddles that lead to the products, and those were at most 0.5 eV lower.", "As a test of the program alone, VASP made r²SCAN+rVV10 single points on the same structures for 1099 steps of smaller fragments without spin. Its barriers differed from our DFT code's by a mean 0.004 eV (0.6% of their mean size), and by at most 0.03."], "outcome": "The top is a saddle that was converged on DFT's forces, with a negative curvature along its mode. DFT relaxations from its two sides gave the structures before and after it. Those could stop at 0.05 eV/Å, so either may be a shelf and no true minimum.", "top_above_the_reactants_eV": {"rev-vdW-DF2": 1.04, "r²SCAN+rVV10": 1.1, "optB88-vdW": 0.94, "RPBE": 0.9, "range": "0.20 eV, 20% of their mean size (0.16 eV without RPBE)"}, "reaction_energy_eV": {"rev-vdW-DF2": -0.39, "r²SCAN+rVV10": -0.46, "optB88-vdW": -0.36, "RPBE": -0.45, "range": "0.10 eV, 24% of their mean size (0.10 eV without RPBE)", "signs": "agree"}, "rates": {"about": "By transition-state theory, at kT/h over the highest in free energy of the top and the two sides, with no tunnelling, diffusion or count of equivalent paths. Where two fragments meet, a constant is per site, and is to be multiplied by both coverages. The adsorbate's atoms vibrate harmonically on a rigid slab, with imaginary modes and those under 50 cm⁻¹ raised to that, which understates the entropy of what is loosely bound.", "°C": [200, 300, 400], "forward": {"rev-vdW-DF2_zero_point_change_to_the_top_eV": 0.02, "rev-vdW-DF2_prefactor_over_the_top_at_300_°C_per_s": "1.2e+13", "log10_rate_constant_per_s": {"rev-vdW-DF2": [1.7, 3.8, 5.2], "r²SCAN+rVV10": [1.1, 3.3, 4.8], "optB88-vdW": [2.8, 4.7, 6.0], "RPBE": [3.2, 5.0, 6.2], "range": [2.1, 1.7, 1.4], "range_without_RPBE": [1.7, 1.4, 1.2]}}, "backward": {"rev-vdW-DF2_zero_point_change_to_the_top_eV": 0.05, "rev-vdW-DF2_prefactor_over_the_top_at_300_°C_per_s": "6.9e+12", "log10_rate_constant_per_s": {"rev-vdW-DF2": [-3.0, -0.2, 1.7], "r²SCAN+rVV10": [-4.4, -1.3, 0.8], "optB88-vdW": [-1.5, 1.0, 2.8], "RPBE": [-2.1, 0.5, 2.4], "range": [2.9, 2.3, 2.0], "range_without_RPBE": [2.9, 2.3, 2.0]}}}, "in_rev-vdW-DF2": {"apart": {"CH2CH*": "C to 3 Ru; H to 1 Ru (×2); C to 2 Ru", "CH2*": "C to 3 Ru; H to 1 Ru", "CH*": "C to 4 Ru"}, "along_the_path": {"before": {"eV_against_the_top_on_the_structures_mesh": -0.91, "parting_C1–C3_Å": 1.44, "bonded": "C to 2 Ru (×2); H to 1 Ru"}, "top": {"eV_against_the_top_on_the_structures_mesh": 0.0, "parting_C1–C3_Å": 2.05, "bonded": "C to 2 Ru (×2)"}, "after": {"eV_against_the_top_on_the_structures_mesh": -1.2, "parting_C1–C3_Å": 3.29, "bonded": "C to 4 Ru; C to 2 Ru"}}, "at_the_top": {"bonds_to_the_slab_Å": {"C1–Ru(s)": [1.95, 2.0], "C3–Ru(s)": [2.09, 2.19]}, "own_bonds_Å": {"C1–H2": 1.1, "C3–H4": 1.1, "C3–H5": 1.1}, "bader_charge_e": -0.61, "bader_charges_e": {"C1": -0.41, "H2": 0.08, "C3": -0.38, "H4": 0.06, "H5": 0.04}, "work_function_eV": {"clean": 4.87, "with_it": 4.71}, "d_band_centre_of_the_bonded_atoms_when_clean_eV": -1.39, "largest_move_of_a_slab_atom_Å": 0.1, "wavenumbers_cm-1": "374i 196 234 379 489 519 623 698 729 808 893 1280 2912 2987 3012", "structure_Å": "C1 0.00 0.00 0.52; H2 -0.44 -0.45 1.42; C3 0.63 1.81 1.24; H4 -0.45 1.99 1.28; H5 1.06 1.69 2.25; Ru(s) -0.53 0.24 -1.40; Ru(s) 1.78 0.51 -0.10; Ru(s) 1.54 3.13 -0.10"}}, "run_times": ["a search for a fragment's poses with the learned potential PET-MAD (85 atoms): 174 s on 16 vCPUs (Intel Xeon).", "a search for a step's saddles with the learned potential PET-MAD (85 atoms): 647 s on 16 vCPUs (AMD EPYC).", "rev-vdW-DF2 search for a saddle and its ends in our DFT code, with the learned potential PET-MAD choosing the steps (85 atoms): 3,106 s on 16 vCPUs (Intel Xeon).", "rev-vdW-DF2 relaxation of a slab in our DFT code (80 atoms): 45 s on 16 vCPUs (AMD EPYC).", "rev-vdW-DF2 single point on a slab in our DFT code, with a search for lower electronic states, 3 runs (80 to 85 atoms): 29 to 970 s each on 16 vCPUs (AMD EPYC, Intel Xeon).", "r²SCAN+rVV10 single point on a slab in our DFT code, with a search for lower electronic states, 2 runs (80 to 85 atoms): 156 to 236 s each on 16 vCPUs (AMD EPYC).", "optB88-vdW single point on a slab in our DFT code, with a search for lower electronic states, 2 runs (80 to 85 atoms): 54 to 94 s each on 16 vCPUs (AMD EPYC, Intel Xeon).", "RPBE single point on a slab in our DFT code, with a search for lower electronic states, 2 runs (80 to 85 atoms): 37 to 136 s each on 16 vCPUs (AMD EPYC, Intel Xeon).", "searches for saddles and their ends with a learned potential, and not DFT (85 atoms): 13 s on one shared H100.", "rev-vdW-DF2 force constants of an adsorbate by finite differences in our DFT code (85 atoms): 1,775 s on 16 vCPUs (Intel Xeon)."]}